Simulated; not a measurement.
{"formula": "NdVO4", "space_group": "I4_1/amd", "property": "relaxed structure and ground state", "method": {"name": "AM05", "program": "VASP 6.6.1", "in_general": "The crystal is relaxed with density functional theory in VASP, a plane-wave PAW code, using AM05, a GGA functional, with spin. DFT starts from a learned potential's guess (PET-MAD or PET-OMat) where that lies near the starting structure, and from the starting structure too where the guess goes far. A few collinear magnetic orders are tried wherever a moment survives, and the relaxation keeps the starting symmetry unless such an order lowers it. All this is at 0 K, for perfectly ordered crystals, without zero-point energy, spin–orbit coupling, a Hubbard U or long-range dispersion forces. VASP gives the energies, forces and stresses, and our own optimiser moves the atoms and the cell, with the stress corrected for the finite cutoff.", "caveats": ["Holding 4f in the core can leave false steps in formation energy against La and Lu, which keep it in the valence. We haven't measured them in AM05. A frozen 4f shell overstates the lanthanides' contraction. In our r²SCAN tests against measured cells, insulators' volumes were typically 2% too large with Pr or Nd and 1 to 2% too small with Dy to Tm, against 0.5% too large with Y, La or Lu.", "Our PAW files hold the 4f electrons of Nd in the core, as those of a trivalent ion, so its 4f moments and levels are left out unless a method treats that shell by name."]}, "notes": ["Nd is calculated as trivalent, with its 4f electrons held in the core, so their moment and levels are left out.", "Holding 4f in the core can leave false steps in formation energy against La and Lu, which keep it in the valence. We haven't measured them in AM05. A frozen 4f shell overstates the lanthanides' contraction. In our r²SCAN tests against measured cells, insulators' volumes were typically 2% too large with Pr or Nd and 1 to 2% too small with Dy to Tm, against 0.5% too large with Y, La or Lu."], "values": {"volume_Å3_per_atom": 14.4, "density_g_per_cm3": 4.98, "band_gap_eV": 2.99, "least_direct_gap_eV": 2.99, "magnetic_order_without_4f_moments": "none"}, "structure": {"origin_choice": 2, "cell": {"a": 7.355, "c": 6.389}, "sites": [["Nd", "4a", 0, 0.75, 0.125], ["V", "4b", 0, 0.25, 0.375], ["O", "16h", 0, 0.0707, 0.2048]], "relaxed_in": "AM05", "starting_structure": "a measured one from the Crystallography Open Database", "before_relaxation": {"space_group": "I4_1/amd", "origin_choice": 2, "cell": {"a": 7.33, "c": 6.43}, "sites": [["Nd", "4a", 0, 0.75, 0.125], ["V", "4b", 0, 0.25, 0.375], ["O", "16h", 0, 0.06, 0.225]]}}, "measured": ["Measured at an unlisted temperature: a = 7.330 Å and c = 6.430 Å (Milligan and Vernon, Journal of Physical Chemistry 56, 145, 1952; COD 1527827). The relaxed volume is the same. In the measured cell, the relaxed fractional coordinates put every atom within 0.16 Å of its measured place."], "notes_on_the_results": {"notes": ["Relaxed NdVO₄: space group I4_1/amd, 12 atoms in the primitive cell, 14.40 Å³ per atom, 4.98 g/cm³", "Neighbours: Nd has 8 O (4 at 2.41 and 4 at 2.49 Å) [distorted NdO₈ triangular dodecahedron]. V has 4 O at 1.71 Å [VO₄ tetrahedron, angles 101 to 114°]. O has 1 V at 1.71 Å and 2 Nd at 2.41 and 2.49 Å. The shortest Nd–V distance is 3.19 Å.", "DFT ends in this structure both from the starting structure and from a learned potential's guess.", "Elemental O couldn't be calculated in AM05, so there is no formation energy.", "Magnetism: no moments survive from a start with parallel spins. Nd's 4f moment is left out, since its 4f electrons are held in the core.", "Band gap (AM05): 2.99 eV, direct, at Γ."]}, "run_times": {"this_calculation": ["The learned potential PET-OMat, first guess at the structure, which DFT may not use (12 atoms): 9 s on 4 vCPUs (AMD EPYC).", "VASP, AM05 single point, 3 runs (12 atoms): from 40 s (3×3×3 k-mesh, spin-polarised, light settings) to 65 s (5×5×5 k-mesh) on 16 vCPUs (AMD EPYC), summing to 2.4 min.", "The learned potential PET-OMat, finite-difference Hessian to precondition DFT's relaxation, 2 runs (12 atoms): 8 s each on 4 vCPUs (Intel Xeon).", "VASP, AM05 relaxation, 2 runs (12 atoms, 3×3×3 k-mesh): 73 s (4 steps) and 2.0 min (5 steps) on 16 vCPUs.", "VASP, AM05 single point with band energies (12 atoms, 45 k-points, bands at 69 k-points): 2.5 min on 16 vCPUs (AMD EPYC).", "Together these used 2.2 vCPU-hours."]}}